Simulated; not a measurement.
{"formula": "ScCo2Ga", "space_group": "P4/mmm", "property": "magnetocrystalline anisotropy and orbital moments", "method": {"name": "r²SCAN with spin–orbit coupling, in the projected form, by second variation, summed by tetrahedra, without the spins' canting", "program": "dft", "known_error": "On 20 ferromagnetic metals in our tests, given their measured structures and orders, it had the measured easy direction for 16 and the anisotropy constant within a factor of two for 10, but another order can reverse its sign. r²SCAN has no unique form for spins that can tilt. On 60 random magnets with small cells, in the DFT code but with smearing, older PAW data and coarser k-meshes, the spin–orbit part in its multicollinear form, which we trust less, differed from the projected form's by a median of 21%, and had the other sign for 6."}, "notes": ["The anisotropy is for 0 K, and includes the dipolar energy. We haven't tested the orbital moments against measurements.", "The remaining notes are on the crystal's structure and ground state.", "r²SCAN puts the magnetic metals Cr, Fe and Co too low in energy beside many of their compounds, so one that has been made can seem unstable, most of all where that element is among its competing phases.", "r²SCAN can give a metal moments that are too large, or that the real one lacks, and can choose the wrong order."], "values": {"anisotropy_constant_MJ_per_m3": -0.33, "anisotropy_energy_meV_per_magnetic_atom": -0.055, "easy_plane_at_right_angles_to": "c", "direction_is_clear_of_the_k_point_error": true, "orbital_moments_μB": {"spins along c": {"Co": 0.05}, "spins along a": {"Co": 0.062}}}, "structure": {"cell": {"a": 4.129, "c": 3.155}, "sites": [["Sc", "1a", 0, 0, 0], ["Co", "2e", 0, 0.5, 0.5], ["Ga", "1c", 0.5, 0.5, 0]], "relaxed_in": "r²SCAN", "starting_structure": "a calculated one from the Open Quantum Materials Database"}, "ground_state": {"method": "r²SCAN", "program": "dft", "energy_above_hull_meV_per_atom": 104, "magnetic_order": "antiferromagnetic"}, "notes_on_the_results": {"notes": ["In the calculated order, spins are parallel out to 2.92 Å, and opposed in all of the Co–Co pairs at 3.16 Å and in none at 4.13 Å. The real crystal's pattern can be another.", "Spin–orbit coupling is added to the collinear state by second variation. In r²SCAN the spin moments within atomic spheres are Co ±1.30 μB.", "The spins lie in the plane at right angles to c. Along c they cost 0.055 meV per magnetic atom more, so K = −0.330 MJ/m³, to within about 0.002 from the k-points and how they are summed.", "In meV per magnetic atom, the energy along a less that along c is made of −0.042 from spin–orbit coupling in second variation with smearing, +0.000 from removing the smearing and −0.014 from the dipolar fields between the atoms (without a sample's shape). Half the change in each element's spin–orbit energy is Sc +0.005, Co −0.053, Ga +0.004. That splits what two elements cause together equally between them, and would add up to the first part if second order were exact.", "Orbital moments are means over a site's atoms, projected on orthogonalised (Löwdin) atomic orbitals, in second variation, and positive where parallel to the atom's spin.", "The dipolar part is summed over the spin density of the run without spin–orbit coupling. It leaves out each atom's field on itself, taking an atom to be all the points that lie nearest to it. With touching spheres as the atoms, it would be −0.012 meV per magnetic atom, in place of −0.014.", "In its projected form, r²SCAN sees the spin density only along the direction that is being tested, so a tilt of the spins away from that direction has no exchange field. Symmetry lets the spins cant when they lie along some of these directions. The projected form leaves out the energy of that canting, which can exceed the whole anisotropy, and reverse its sign.", "The finest k-mesh has 3,456 points. The directions' energies are summed on it by tetrahedra, which have no smearing but converge more slowly with the k-mesh. The density, the spin and orbital moments and the elements' shares have a Gaussian smearing of 0.1 eV. The PAW data and the cutoff, of 561 eV, are the defaults of the DFT code."]}, "run_times": {"this_property": ["r²SCAN single point (8 atoms, 432 k-points, spin-polarised): 68 s on 4 vCPUs (Intel Xeon).", "NumPy and SciPy, dipolar sum over the spin density: 8 s on 4 vCPUs (Intel Xeon).", "r²SCAN single point with force-theorem magnetic anisotropy, continued from the converged state (8 atoms, 432 k-points, 3,456-point k-mesh for the non-self-consistent bands, spin-polarised): 7.3 min on 4 vCPUs (Intel Xeon).", "Together these used 34 vCPU-minutes."]}}